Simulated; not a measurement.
{"formula": "Cu3Co(PO4)4", "space_group": "Pm", "property": "magnetic ground state among collinear orders", "method": {"name": "r²SCAN", "program": "dft", "known_error": "On insulators without a U in our tests, it told rightly whether a magnet has a net moment or is an antiferromagnet in 124 of 135, missed measured ordered moments by 0.4 μB on average, and gave an order to 9 of 22 that really have none. Its competing phases and elements may have used any of our builds. Put on one zero, their energies agreed within 0.13 meV per atom in nine of ten, but about one magnetic run in fifty ended in another state."}, "notes": ["The moments are spins alone, and a site's is that within a sphere whose radius is about 0.4 of its atom's shortest bond.", "A label such as O5 counts that element's sites, in the structure's order."], "caution": "Some of these results are doubtful; see the notes after them.", "structure": {"cell": {"a": 5.017, "b": 5.908, "c": 9.916, "beta": 93.27}, "sites": [["Cu", "1a", 0, 0, 0], ["Cu", "1a", 0.2333, 0, 0.4996], ["Cu", "1b", 0.5051, 0.5, 0.8791], ["Co", "1b", 0.8267, 0.5, 0.394], ["P", "1a", 0.4219, 0, 0.8044], ["P", "1a", 0.8061, 0, 0.2921], ["P", "1b", 0.3282, 0.5, 0.5796], ["P", "1b", 0.957, 0.5, 0.0816], ["O", "1a", 0.1108, 0, 0.3254], ["O", "1a", 0.1238, 0, 0.8286], ["O", "1a", 0.4509, 0, 0.6504], ["O", "1a", 0.7726, 0, 0.1377], ["O", "1b", 0.0185, 0.5, 0.2341], ["O", "1b", 0.2746, 0.5, 0.7302], ["O", "1b", 0.6221, 0.5, 0.5583], ["O", "1b", 0.6526, 0.5, 0.0531], ["O", "2c", 0.0943, 0.2988, 0.0149], ["O", "2c", 0.1602, 0.3065, 0.5063], ["O", "2c", 0.5796, 0.1987, 0.8697], ["O", "2c", 0.6747, 0.2094, 0.3535]], "relaxed_in": "r²SCAN", "starting_structure": "a calculated one from the Materials Project"}, "values": {"magnetic_order": "antiferromagnetic", "kind_of_order_is_decided_in_this_method": true, "net_moment_μB_per_formula_unit": 0.0, "site_moments_μB": {"Co": [2.88, -2.88], "O5": [0.1, -0.1], "O7": [0.06, -0.06], "O10": [0.03, -0.03], "O12": [0.13, -0.13]}, "list_of_orders": [{"order": "the ground state's order (spins opposed in all of the Co–Co pairs at 5.01 Å, all at 5.91 Å and all at 9.91 Å)", "energy_meV_per_magnetic_atom": -48}, {"order": "spins opposed in none of the Co–Co pairs at 5.01 Å, all at 5.91 Å and none at 9.91 Å", "energy_meV_per_magnetic_atom": -47}, {"order": "spins opposed in all of the Co–Co pairs at 5.01 Å, none at 5.91 Å and none at 9.91 Å", "energy_meV_per_magnetic_atom": -1.3}, {"order": "spins opposed in all of the Co–Co pairs at 5.01 Å, none at 5.91 Å and all at 9.91 Å", "energy_meV_per_magnetic_atom": -1.1}, {"order": "parallel spins", "energy_meV_per_magnetic_atom": 0}]}, "ground_state": {"method": "r²SCAN", "program": "dft", "energy_above_hull_meV_per_atom": 89}, "notes_on_the_results": {"notes": ["By their coarse meshes of k-points, the list's energies can be several meV off.", "Spins are opposed in all of the Co–Co pairs at 5.02 Å and in all at 5.91 Å. The spins form alternating (1 1 −1) layers, 3.6 Å apart.", "This is the lowest state found from 13 collinear starts. The list's distances and energies, per Co, are from rougher runs with fewer k-points, on the structure relaxed from parallel spins. With the two compared states relaxed and with the full k-points, this state lies 50 meV per Co below parallel spins. The list leaves out further states, from +0.6 up.", "Without a U, the gap in r²SCAN of a compound with moments on an open d shell can be several times too narrow."]}}